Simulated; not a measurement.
{"formula": "Sc4Ni2Pd", "space_group": "R-3m", "property": "relaxed structure and formation energy", "method": {"name": "r²SCAN", "program": "dft", "known_error": "On magnetic metals in our tests, it missed measured formation enthalpies by 0.08 eV per atom and volumes by 2% on average. Its competing phases and elements may have used any of our builds. Put on one zero, their energies agreed within 0.13 meV per atom in nine of ten, but about one magnetic run in fifty ended in another state."}, "notes": ["A learned potential took the relaxation's first steps, and DFT finished it. No distortion of lower symmetry was looked for, except any that an order of spins or orbitals brings, so the crystal may be unstable against one.", "The hull is built from a list of measured and predicted phases of these elements, in the same method. Most of those were relaxed by a learned potential and then loosely by DFT, which in a few left the potential's cell as it was.", "In our tests the cohesive energies of 22 transition metals missed by 0.4 eV per atom on average, and a compound carries its elements' errors in proportion.", "The states at the Fermi level are averaged over about 0.1 eV.", "A label such as Sc1 counts that element's sites, in the structure's order.", "The formation energy is relative to hcp Sc (ferromagnetic in r²SCAN, unlike the real metal; the moments lower that metal by about 40 meV per Sc atom), ferromagnetic fcc Ni and fcc Pd (ferromagnetic in r²SCAN, unlike the real metal; the moments lower that metal by about 10 meV per Pd atom).", "Our list of phases has no other structure of this formula, so none was compared."], "caution": "Some of these results are doubtful; see the notes after them.", "values": {"formation_energy_eV_per_atom": -0.482, "energy_above_hull_meV_per_atom": 68, "cohesive_energy_eV_per_atom": 4.7, "band_gap_eV": 0.0, "states_at_fermi_level_per_eV_per_atom": 0.71, "unenhanced_sommerfeld_coefficient_mJ_per_K2_per_mol_of_atoms": 1.69, "density_g_per_cm3": 5.3, "volume_Å3_per_atom": 18.05, "magnetic_order": "ferromagnetic", "kind_of_order_is_decided_in_this_method": false, "net_moment_μB_per_formula_unit": 0.21, "dimensions_of_bonding": 3, "is_polar": false, "nearest_neighbours_Å": {"Sc–Ni": 2.69, "Sc–Pd": 2.79}, "neighbours": {"Sc1": "4 Ni (1 at 2.69 and 3 at 2.81 Å), 1 Pd at 2.80 Å and 6 Sc (3 at 3.06 and 3 at 3.14 Å)", "Sc2": "4 Ni (3 at 2.69 and 1 at 2.75 Å), 3 Pd at 2.79 Å and 6 Sc (3 at 3.14 and 3 at 3.31 Å)", "Ni": "8 Sc (4 at 2.69, 1 at 2.75 and 3 at 2.81 Å) and 3 Pd at 3.12 Å", "Pd": "8 Sc (6 at 2.79 and 2 at 2.80 Å) and 6 Ni at 3.12 Å"}, "lowest_mixture_of_other_formulas": [{"formula": "ScNi", "space_group": "Pm-3m", "share_of_atoms": 0.571, "formation_energy_eV_per_atom": -0.466, "structure_is_from": "the Materials Project"}, {"formula": "Sc2Pd", "space_group": "Fd-3m", "share_of_atoms": 0.429, "formation_energy_eV_per_atom": -0.662, "structure_is_from": "the Materials Project"}], "energy_above_that_mixture_meV_per_atom": 68}, "structure": {"cell": {"a": 4.498, "c": 21.64}, "sites": [["Sc", "6c", 0, 0, 0.1293], ["Sc", "6c", 0, 0, 0.3808], ["Ni", "6c", 0, 0, 0.2538], ["Pd", "3a", 0, 0, 0]], "relaxed_in": "r²SCAN", "before_relaxation": {"source": "a calculated one from the Alexandria database", "space_group": "R-3m", "cell": {"a": 4.526, "c": 21.806}, "sites": [["Sc", "6c", 0, 0, 0.1293], ["Sc", "6c", 0, 0, 0.3807], ["Ni", "6c", 0, 0, 0.2534], ["Pd", "3a", 0, 0, 0]]}}, "notes_on_the_results": {"notes": ["The magnetic order is undecided, since the lowest states are too close to rank with confidence. DFT often gives a metal weak moments that the real one lacks, so this one's may not be real."]}, "run_times": {"relaxation_and_ground_state": ["The learned potential PET-OMat, first guess at the structure, which DFT may not use (7 atoms): 9 s on 4 vCPUs (AMD EPYC).", "r²SCAN single point, 11 runs: from 7 s (7 atoms, 256 k-points, light settings) to 38 s (7 atoms, 864 k-points, spin-polarised) on 4 vCPUs (AMD EPYC), summing to 3.5 min.", "r²SCAN single point, 2 runs (14 atoms, 128 k-points, spin-polarised, light settings): 16 s each on 16 vCPUs (AMD EPYC).", "r²SCAN relaxation (7 atoms, 320 k-points, 5 steps): 15 s on 4 vCPUs (AMD EPYC).", "r²SCAN single point with band energies (7 atoms, 864 k-points, bands at 180 k-points, spin-polarised): 21 s on 16 vCPUs (AMD EPYC).", "Together these used 30 vCPU-minutes."]}}